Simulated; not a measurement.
{"formula": "SrHg2O2Cl2", "space_group": "P2_1/c", "property": "point defect", "of": {"defect": "Cl on O's site", "site": ["O", "4e", 0.3266, 0.0767, 0.9972]}, "method": {"name": "HSE06 supercell at one k-point, with the atoms held where r²SCAN left them after a search in PBEsol, and corrected for its size", "program": "VASP 6.6.1, with our DFT code for the band gap and the permittivities, and pydefect 0.10.1 for the correction"}, "notes": ["Only the nearest neighbours are listed, so longer bonds may be left out.", "The remaining notes are on the crystal's structure and ground state.", "The gap in r²SCAN is typically 20 to 30% too narrow, by our tests."], "caution": "Some of these results are doubtful; see the notes after them.", "values": {"host_band_gap_eV": 3.08, "stable_charges": [1, -1], "transition_levels": [{"charges": "+1/-1", "above_valence_band_eV": 2.5, "below_conduction_band_eV": 0.58}]}, "structure": {"cell": {"a": 8.297, "b": 7.103, "c": 11.597, "beta": 122.32}, "sites": [["Sr", "4e", 0.1523, 0.1236, 0.3752], ["Hg", "4e", 0.233, 0.5629, 0.6051], ["Hg", "4e", 0.397, 0.6696, 0.3658], ["O", "4e", 0.1522, 0.6827, 0.7288], ["O", "4e", 0.3266, 0.0767, 0.9972], ["Cl", "4e", 0.0924, 0.1777, 0.6273], ["Cl", "4e", 0.4572, 0.6024, 0.1137]], "relaxed_in": "r²SCAN", "starting_structure": "a calculated one from the Materials Project"}, "ground_state": {"method": "r²SCAN", "program": "our DFT code", "energy_above_hull_meV_per_atom": 0, "magnetic_order": "none"}, "notes_on_the_results": {"notes": ["Charges from +1 to −1 were calculated, in a supercell of 56 atoms whose images lie 10.9 Å apart. There, at one mean-value k-point, away from Γ, VASP relaxed 13 defect structures with PBEsol, and then, with r²SCAN, the best at each charge that the defect held. A relaxation stops, often at its first step in the second functional, once it is predicted to gain under 4 meV more in the first or 8 meV in the second, and that gain is counted. One that runs out of steps may have up to 50 meV left. The size correction (after Kumagai and Oba) uses a static permittivity of 9.7 to 10.9 by axis. Of two sites it is on the one that is lowest at a charge of +1, by 0.31 eV in PBEsol. Its other charges were started only there, and on another site its levels may differ.", "VASP then ran HSE06 on four of the defect's structures and on the perfect cell, with the atoms held. Those are the states that were stable in r²SCAN or might become so, and the hybrid hasn't tested any other charge. The valence-band top is the perfect cell's highest level, moved by r²SCAN's step from its k-point to the true top, and the gap of 3.1 eV is HSE06's by our DFT code. These values leave out spin–orbit coupling, which narrows the ground state's gap by 0.03 eV.", "As the Fermi level rises through the gap, the defect's charge goes from +1 to −1. (+1/−1) lies 2.50 eV above the valence-band top and 0.58 eV below the conduction-band bottom. It takes more than one electron at once (negative U), and there the charge 0 lies 0.45 eV higher.", "Counting from the valence-band top, the study from r²SCAN's energies, in the same gap, has (+1/−1) at 2.37 eV.", "At a charge of +1, it has 3 Hg at 2.38 to 2.81 Å and 1 Sr at 2.84 Å, where O had 3 Hg at 2.05 to 2.58 Å and 1 Sr at 2.54 Å, and one Hg atom has moved 0.9 Å away from the defect's site. At a charge of −1, it has 3 Hg at 2.69 to 3.19 Å, 2 O at 2.75 to 3.02 Å and 2 Sr at 2.88 Å, where O had 3 Hg at 2.05 to 2.58 Å and 1 Sr at 2.54 Å (of which 1 Hg is now 3.61 Å away), and lies 1.5 Å off the site, and one Hg atom has moved 0.8 Å off its site.", "HSE06 often makes so wide a gap too narrow, by a few tenths of an eV or, in the widest, by over 2 eV, so levels may lie further from one edge or both than is given, and one just inside the true gap may be missed."], "on_the_method": {"known_error": "This sort of defect wasn't checked systematically, but donors' levels deeper than 0.1 eV were 0.3 eV from measured ones on average, and anion vacancies' 0.5 eV."}}, "run_times": {"this_property": ["Our DFT code, r²SCAN single point (28 atoms, 18 k-points): 21 s on 4 vCPUs (Intel Xeon).", "Our DFT code, HSE06 single point with band energies (28 atoms, 18 k-points, bands at 1 k-point): 3.6 min on 32 vCPUs (Intel Xeon).", "Our DFT code, r²SCAN single point with band energies (28 atoms, 36 k-points, bands at 4 k-points): 13 s on 16 vCPUs (AMD EPYC).", "Our DFT code, r²SCAN DFPT Γ-point phonons, permittivity and Born charges with their ground state (28 atoms, 36 k-points, further k-points of its own for the field's response): 4.4 min on 16 vCPUs (Intel Xeon).", "pydefect, finite-size charge corrections, 21 runs: 2 to 4 s each on 4 vCPUs, summing to 51 s.", "Its runs, timed or not, include those on the perfect crystal, and the semilocal search for the defect's structures."]}}